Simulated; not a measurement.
{"formula": "Pu(HF2)F2", "space_group": "Cmcm", "property": "altermagnetism and spin splitting", "method": {"name": "r²SCAN+U (U = 1 eV on Pu)", "program": "dft", "known_error": "Its classing of a given order agreed with a second analysis for all 137 antiferromagnets in our tests, so it is as sure as the calculated order and structure."}, "notes": ["These values belong to the calculated collinear order, which may well not be the real one, and another order would have others.", "The values leave out spin–orbit coupling.", "The remaining notes are on the crystal's structure and ground state.", "The moments on plutonium are the spins alone, without the orbital moment, which opposes the spin and is usually as large or larger. The real moments on plutonium, and their order, may be quite different, or they may vanish. With five 5f electrons plutonium's real moment is about 1 μB at most, and with six it is zero, so a larger spin here doesn't mean a larger real moment.", "r²SCAN+U can choose the wrong magnetic order, or give one to a crystal that really has none."], "values": {"is_altermagnet": false, "largest_spin_moment_within_a_sphere_μB": 4.41}, "structure": {"cell": {"a": 3.829, "b": 12.618, "c": 6.936}, "sites": [["Pu", "4c", 0, 0.219, 0.25], ["H", "4c", 0, 0.9496, 0.25], ["F", "4c", 0, 0.0366, 0.25], ["F", "4c", 0, 0.857, 0.25], ["F", "8f", 0, 0.3183, 0.5531]], "relaxed_in": "r²SCAN+U (U = 1 eV on Pu)", "starting_structure": "a calculated one from the Alexandria database"}, "ground_state": {"method": "r²SCAN+U", "program": "dft", "energy_above_hull_meV_per_atom": 54, "magnetic_order": "antiferromagnetic"}, "notes_on_the_results": {"notes": ["In the calculated order, spins are opposed in all of the Pu–Pu pairs at 3.83 Å and in half at 4.04 Å. The real crystal's pattern can be another.", "It isn't an altermagnet, since a translation takes one spin's atoms to the other's, which makes the two spins' bands the same at every k-point. None of the orders that were searched is one.", "The remaining notes are on the crystal's structure and ground state.", "The crystal's relaxation began in space group P2_1/m with 12 atoms in the primitive cell, and ended within 0.03 Å of the higher symmetry of space group Cmcm."]}}